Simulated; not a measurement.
{"formula": "MnCo4Zn", "space_group": "C2/m", "property": "plasma frequency and Fermi velocity", "method": {"name": "r²SCAN", "program": "The DFT code and BoltzTraP2 26.3.1", "known_error": "In our tests on 28 metals, its plasma frequencies missed the measured ones by 13% in the median and were mostly too high, most of all in the magnets Fe and FeSn, at 1.7 and 2.6 times the measured."}, "notes": ["BoltzTraP2 interpolated the bands from 853 irreducible k-points. The sums over the Fermi surface are at 300 K, without spin–orbit coupling. The plasma frequency is Drude's, unscreened. All electrons are taken to have one mean free path λ, which isn't calculated. Correlations that make electrons heavier are left out.", "These are the figures of the magnetic order that is given, and can change much with that order.", "The remaining notes are on the crystal's structure and ground state.", "r²SCAN puts the magnetic metals Cr, Fe and Co too low in energy beside many of their compounds, so one that has been made can seem unstable, most of all where that element is among its competing phases.", "r²SCAN can give a metal moments that are too large, or that the real one lacks, and can choose the wrong order."], "caution": "The crystal's structure or ground state is in some doubt; see the notes after the results.", "values": {"plasma_frequency_eV": 5.57, "rms_fermi_velocity_1e5_m_per_s": 4.73, "resistivity_times_mean_free_path_1e-16_ohm_m2": 10.6, "lowest_plasma_frequency_eV": 5.43, "highest_plasma_frequency_eV": 5.76, "resistivity_times_mean_free_path_along_best_axis_1e-16_ohm_m2": 9.93, "resistivity_times_mean_free_path_along_worst_axis_1e-16_ohm_m2": 12.0, "spin_polarisation_of_current_percent": 82}, "structure": {"cell": {"a": 9.174, "b": 2.856, "c": 5.641, "beta": 107.81}, "sites": [["Mn", "2a", 0, 0, 0], ["Co", "4i", 0.3216, 0, 0.1606], ["Co", "4i", 0.3228, 0, 0.6618], ["Zn", "2c", 0, 0, 0.5]], "relaxed_in": "r²SCAN", "starting_structure": "a calculated one from the Alexandria database"}, "ground_state": {"method": "r²SCAN", "program": "dft", "energy_above_hull_meV_per_atom": 38, "magnetic_order": "ferromagnetic"}, "notes_on_the_results": {"notes": ["The plasma frequency is 5.76 eV at 17° from c, 5.51 at 17° from the normal to the bc plane and 5.43 along b, with a root mean square of 5.57.", "The resistivity times λ is 9.93 × 10⁻¹⁶ Ω m² along b, 10.2 at 3° from c and 12.0 at 3° from the normal to the bc plane, with a harmonic mean of 10.6.", "The mean plasma frequency is 5.31 eV for the majority spin and 1.69 eV for the minority spin, which add in squares. In these sums the two spins have 0.16 and 0.46 states per eV and atom, with root-mean-square velocities of 8.90 and 1.66 × 10⁵ m/s. With one relaxation time, the current's spin polarisation is 82%, in favour of the majority spin.", "The remaining notes are on the crystal's structure and ground state.", "The crystal's relaxation moved far from the starting structure."]}, "run_times": {"this_property": ["r²SCAN single point with band energies, 4 runs (6 atoms, 1,152 k-points, spin-polarised): from 16 s (bands at 427 k-points) to 29 s (bands at 426 k-points) on 16 vCPUs, summing to 84 s.", "BoltzTraP2, band interpolation and Boltzmann transport, 2 runs (6 atoms, 12 bands): 16 s (314 irreducible k-points) and 18 s (853 irreducible k-points) on 4 vCPUs (AMD EPYC).", "Together these used 25 vCPU-minutes."]}}